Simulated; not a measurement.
{"formula": "Ag3PSe4", "space_group": "Pmn2_1", "property": "vacancy", "of": {"defect": "Ag vacancy", "site": ["Ag", "4b", 0.2045, 0.2793, 0.3778], "charge": 0}, "method": {"name": "r²SCAN supercell, relaxed in a fixed cell", "program": "dft", "known_error": "In 25 pure metals the vacancy's energy was 0.3 eV from the measured one on average and up to 1.1 eV off, and five vacancies other than O's in compounds with a gap were 0.2 to 1.1 eV too low; no alloy or metallic compound was checked, and of magnetic compounds only two oxides, whose O vacancies were 0.3 and 0.9 eV too high."}, "notes": ["It is in a supercell of 64 atoms that repeats every 12.7 Å.", "In the compound the chemical potential of Ag is at most its element's, and wherever it is lower, the vacancy costs less by as much.", "This functional tends to spread holes that may really be localised, with a distortion and a deep level, and no starting structure was made to localise one.", "Only the neutral defect was calculated, though in a crystal with a gap a charged one may cost less.", "An element's sites are numbered in the order in which the structure lists them.", "The remaining notes are on the crystal's structure and ground state.", "r²SCAN puts Cu's and Ag's filled d levels too high, so such a compound's gap is typically 0.6 to 1.1 eV too narrow, and can close."], "caution": "Some of these results are doubtful; see the notes after them.", "structure": {"cell": {"a": 7.959, "b": 7.343, "c": 6.674}, "sites": [["Ag", "2a", 0, 0.1622, 0], ["Ag", "4b", 0.2045, 0.2793, 0.3778], ["P", "2a", 0, 0.7984, 0.4077], ["Se", "2a", 0, 0.0645, 0.5694], ["Se", "2a", 0, 0.8105, 0.0744], ["Se", "4b", 0.2252, 0.6372, 0.5032]], "relaxed_in": "r²SCAN", "starting_structure": "a calculated one from the Materials Project"}, "values": {"formation_energy_with_its_atom_put_in_its_element_eV": 0.47, "the_same_with_no_atom_moved_eV": 0.79, "element_as": "fcc Ag (space group Fm-3m)", "change_of_net_moment_muB": null}, "ground_state": {"method": "r²SCAN", "program": "dft", "energy_above_hull_meV_per_atom": 2, "magnetic_order": "none"}, "notes_on_the_results": {"notes": ["Of the sites that DFT relaxed, the cheapest is Ag2.", "Relaxing moves the nearest atoms: 4 Se by 0.14 to 0.48 Å inwards; 1 Ag by 0.11 Å outwards. One further Ag atom moves by 0.7 Å.", "It has no moment in this cell, where both spins share an odd number of electrons equally, though a lone vacancy would have at least one unpaired. The crystal's gap in r²SCAN is 0.84 eV, and the vacancy leaves 1.0 holes in the valence band or near it. Electrons or holes crowd the band of so small a cell, and an estimate of that, 0.10 eV, has been taken off the energy.", "A learned potential (PET-OMat) gave DFT its first guesses, and found no other low minimum by pushing the atoms around this vacancy. From the undistorted crystal, DFT reached the same energy. Also relaxed: Ag1, 0.05 eV higher (its largest move is Se's 0.29 Å).", "The remaining notes are on the crystal's structure and ground state.", "The crystal's relaxation moved far from the starting structure."]}, "run_times": {"this_property": ["The learned potential PET-OMat, relaxations of a supercell with a vacancy (63 atoms, 2 defect positions): 67 s on 16 vCPUs (AMD EPYC).", "r²SCAN relaxation in a fixed cell, 4 runs (2×2×2 k-mesh): from 59 s (63 atoms, 5 steps) to 1.9 min (63 atoms, 6 steps) on 16 vCPUs (AMD EPYC), summing to 5.7 min.", "r²SCAN single point, 10 runs (63 atoms): from 34 s (2×2×2 k-mesh) to 2.3 min (3×3×3 k-mesh) on 16 vCPUs (AMD EPYC), summing to 14 min.", "r²SCAN single point, 2 runs (16 atoms): 22 s (32 k-points) and 53 s (108 k-points) on 4 vCPUs (AMD EPYC).", "Together these used 5.5 vCPU-hours.", "Its runs, timed or not, include those on the perfect crystal, but not any shared ones behind its element's energy."]}}